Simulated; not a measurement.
{"formula": "CsLaCdTe3", "space_group": "Cmcm", "property": "Seebeck coefficient against doping and temperature", "of": {"carriers": "electrons"}, "method": {"name": "Boltzmann equation at a constant relaxation time, on r²SCAN's bands with spin–orbit coupling and without rVV10", "program": "The DFT code and BoltzTraP2 26.3.1", "known_error": "In our only tests with gaps over 1 eV in r²SCAN, on three oxides and TiCoSb, whose gaps reach 2.2 eV, it fell short of all 14 measured coefficients, typically by a third. Our checks add no k-points between the lines that a note describes, so a value can occasionally be off by several times what they show, above all where many bands cross near an edge, as in a supercell."}, "notes": ["Each mass is that of one parabolic band with as many electrons and the same conductivity or Seebeck coefficient.", "The values without an axis are for grains of all orientations side by side.", "While one sign of carrier conducts, the coefficient depends on how the relaxation time changes with energy, and not on its length. The second set of values has scattering in proportion to the density of states, which in doped crystals missed measurements by more, nearly always falling short, and sometimes had the wrong sign.", "The highest power factor is sought among the dopings of 10¹⁷ to 10²¹ per cm³ that give the coefficient the carriers' own sign, and leave the Fermi level within 0.5 eV of the gap.", "Doping only moves the Fermi level in the static crystal's bands, which is crude at 10²¹ per cm³. Phonon drag and polarons are left out, and whether the crystal can be so doped or so heated isn't calculated.", "The remaining notes are on the crystal's structure and ground state.", "The gap in r²SCAN+rVV10 is typically 20 to 30% too narrow, by our tests.", "With spin–orbit coupling a gap in r²SCAN+rVV10 is usually too narrow, so it needn't be nearer the real one than the gap without."], "values": {"net_doping_per_cm3": [1e+18, 1e+19, 1e+20, 1e+21], "seebeck_coefficient_microvolt_per_K": {"300 K": [-511, -316, -136, -36], "600 K": [-600, -402, -211, -75], "900 K": [-660, -462, -268, -110]}, "seebeck_coefficient_with_scattering_by_density_of_states_microvolt_per_K": {"300 K": [-451, -258, -98, 11], "600 K": [-546, -349, -161, 0], "900 K": [-599, -401, -206, -29]}, "seebeck_coefficient_by_axis_microvolt_per_K": {"a": {"300 K": [-518, -322, -143, -39], "600 K": [-607, -409, -218, -75], "900 K": [-664, -466, -272, -107]}, "b": {"300 K": [-464, -267, -79, -53], "600 K": [-547, -350, -164, -92], "900 K": [-626, -428, -241, -121]}, "c": {"300 K": [-517, -321, -137, -18], "600 K": [-594, -396, -202, -70], "900 K": [-655, -457, -263, -118]}}, "conductivity_over_relaxation_time_1e18_per_ohm_m_s": {"300 K": [0.038, 0.38, 3.5, 22], "600 K": [0.032, 0.32, 3.0, 20], "900 K": [0.025, 0.25, 2.4, 17]}, "conductivity_over_relaxation_time_by_axis_1e18_per_ohm_m_s": {"a": {"300 K": [0.076, 0.75, 7.3, 53], "600 K": [0.067, 0.67, 6.5, 46], "900 K": [0.054, 0.54, 5.2, 37]}, "b": {"300 K": [0.013, 0.13, 0.86, 3.1], "600 K": [0.0073, 0.072, 0.58, 2.8], "900 K": [0.0047, 0.046, 0.41, 2.4]}, "c": {"300 K": [0.026, 0.26, 2.5, 12], "600 K": [0.022, 0.22, 2.0, 11], "900 K": [0.017, 0.16, 1.6, 10]}}, "undoped_seebeck_coefficient_microvolt_per_K": {"900 K": -147}, "undoped_seebeck_coefficient_with_scattering_by_density_of_states_microvolt_per_K": {"900 K": -174}, "undoped_seebeck_coefficient_by_axis_microvolt_per_K": {"a": {"900 K": -229}, "b": {"900 K": 552}, "c": {"900 K": -290}}, "undoped_conductivity_over_relaxation_time_1e18_per_ohm_m_s": {"900 K": 3.9e-05}, "undoped_conductivity_over_relaxation_time_by_axis_1e18_per_ohm_m_s": {"a": {"900 K": 8e-05}, "b": {"900 K": 1.4e-05}, "c": {"900 K": 2.3e-05}}, "undoped_carriers_of_each_sign_per_cm3": {"900 K": 870000000000000.0}, "fermi_level_above_the_conduction_band_bottom_eV": {"300 K": [-0.09, -0.02, 0.06, 0.26], "600 K": [-0.24, -0.11, 0.02, 0.24], "900 K": [-0.42, -0.23, -0.05, 0.19]}, "conductivity_mass_in_electron_masses": {"300 K": [0.74, 0.74, 0.8, 1.3], "600 K": [0.88, 0.88, 0.93, 1.4], "900 K": [1.1, 1.1, 1.2, 1.7]}, "seebeck_mass_in_electron_masses": {"300 K": [1.1, 1.2, 1.2, 1.2], "600 K": [1.1, 1.1, 1.1, 1.3], "900 K": [1.2, 1.2, 1.2, 1.4]}, "highest_power_factor_over_relaxation_time_1e10_W_per_m_K2_s": {"300 K": 6.6, "600 K": 14, "900 K": 23}, "doping_at_that_power_factor_per_cm3": {"300 K": 8e+19, "600 K": 2e+20, "900 K": 4e+20}, "seebeck_coefficient_at_that_power_factor_microvolt_per_K": {"300 K": -153, "600 K": -159, "900 K": -162}, "gap_of_these_bands_eV": 1.92}, "structure": {"cell": {"a": 4.661, "b": 16.607, "c": 12.196}, "sites": [["Cs", "4c", 0, 0.2535, 0.25], ["La", "4a", 0, 0, 0], ["Cd", "4c", 0, 0.5397, 0.25], ["Te", "4c", 0, 0.9351, 0.25], ["Te", "8f", 0, 0.3706, 0.5549]], "relaxed_in": "r²SCAN+rVV10", "starting_structure": "a measured one from the Crystallography Open Database"}, "ground_state": {"method": "r²SCAN+rVV10", "program": "dft", "energy_above_hull_meV_per_atom": 0, "magnetic_order": "none"}, "notes_on_the_results": {"notes": ["The bands have a gap of 1.92 eV, against a gap of 2.14 eV without spin–orbit coupling. r²SCAN puts empty f bands too low and filled ones too high, so these results would be unreliable if the narrow f bands of La lay near a band edge, which this calculation doesn't tell.", "The sums count the calculated bands' states within 1.2 eV of the band edges, with BoltzTraP2's limit on the Fermi function's argument (fd._FD_XMAX) set to 60. For the second set, our script finds the mean squared velocity at each energy in bins of 0.005 meV, on up to eight randomly shifted k-meshes. Some of the higher conduction bands in that range were left out, which can make the values at 900 K slightly off.", "BoltzTraP2 interpolated the bands from 441 k-points that symmetry leaves distinct, and misses further points near the edges by about 1 meV. The crystal's lattice planes lie up to 12.2 Å apart, so each k-point near a band edge was put on a line of 16 across the zone, at right angles to those planes. As a check, the sums were repeated with lines of half as many, and with a Fourier series that is smoother from one line to the next, each time with other random shifts. That changes the given tables of Seebeck coefficients and conductivities by 5% or less, with a coefficient's size taken as at least 86 μV/K and at most 500.", "The undoped values hang on the gap, and the coefficient above all on the assumption that electrons and holes have the same relaxation time. At 900 K they hold only for a perfect crystal, since a real one's defects can outnumber so few carriers. At 300 and 600 K so few carriers cross the gap that they aren't given."]}, "run_times": {"this_property": ["r²SCAN single point, 2 runs (12 atoms): 14 s (24 k-points) and 25 s (96 k-points) on 4 vCPUs (AMD EPYC).", "r²SCAN single point with band energies (12 atoms, 24 k-points, bands at 48 k-points): 11 s on 16 vCPUs (AMD EPYC).", "r²SCAN single point with band energies (12 atoms, 24 k-points, bands at 8 k-points): 17 s on 4 vCPUs (AMD EPYC).", "r²SCAN+SOC single point with band energies, 3 runs (12 atoms, 24 k-points): from 55 s (bands at 59 k-points) to 61 s (bands at 60 k-points) on 16 vCPUs (Intel Xeon), summing to 2.9 min.", "r²SCAN+SOC single point with band energies, 2 runs (12 atoms, 24 k-points, bands at 164 k-points): 1.9 to 3.0 min each on 16 vCPUs (Intel Xeon).", "BoltzTraP2, band interpolation and Boltzmann transport, 3 runs (12 atoms, 18 bands): from 13 s (441 irreducible k-points) to 15 s (235 irreducible k-points) on 4 vCPUs (AMD EPYC), summing to 43 s.", "Together these used 2.2 vCPU-hours."]}}